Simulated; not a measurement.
{"film": "Rh", "face": "Rh(111)", "precursor": "Rh(acac)(CO)2", "co_reactants": ["O3"], "abbreviations": {"Hacac": "acetylacetone (enol), C5H8O2", "acac": "acetylacetonate, C5H7O2"}, "about": "A calculated cycle of thermal atomic layer deposition (ALD), in growth on one face of the film itself, so it says nothing of nucleation on another material. Its values are calculated, and use a measurement only where they say so. The precursor and the process may never have been tried, and volatility wasn't calculated. * marks an adsorbed species, (g) a gas and (s) a solid. Formulas show which atoms are joined, and no multiple bonds.", "caveat": "In rev-vdW-DF2's tests of this slab with Cl, CO and an adatom, a finer k-mesh than the energies' moved an energy of adsorption by up to 0.01 eV (0.6%), a wider cell (where the site was the same) by 0.04 eV (2.1%), and more held layers by 0.06 eV (3.0%), where the percentages are of those energies' mean size. The clean slab has no moment in rev-vdW-DF2, but r²SCAN+rVV10 has a magnetic state that is 3 meV an atom lower, which isn't used.", "series": ["Thermal ALD on Rh(111) with O3, in which the metal's precursor changes", "Thermal ALD on Rh(111) from Rh(acac)(CO)2, in which the co-reactant changes", "Thermal ALD from Rh(acac)(CO)2 and O3, in which the film or its face changes"], "conditions": "Rh(acac)(CO)2 at 10 Pa for 2 s, then O3 at 100 Pa for 10 s, each followed by 5 s in vacuum.", "method": {"slab": "The slab was cut from the crystal at rev-vdW-DF2's lattice (a = 3.811 Å), and is 6.6 Å thick, with its lowest 50% of atoms held.", "dft": "Plane-wave PAW DFT in our DFT code. Each adsorbed fragment and each step was calculated alone on a slab about 11 to 14 Å wide. Learned potentials proposed poses and paths, and rev-vdW-DF2 gave the structures and the adsorbates' harmonic vibrations. r²SCAN+rVV10, optB88-vdW and RPBE are single points on those. optB88-vdW is close kin to rev-vdW-DF2, so their agreement shows little. RPBE has no dispersion, and can leave a molecule unbound on those structures, which acts as a false barrier to its landing, so its kinetics means little for bulky precursors.", "network": "The steps were listed by rule: the loss of each ligand, the scissions of small fragments, chosen transfers of H and of ligands, and the ways to volatile products. A step outside that list may be faster. A metal complex or silane that any of our cycles doses is taken only in the pose in which it lands, even where a step makes it on the face. Some have a form that is lower by 0.2 to about 2 eV, so such a step can be far too slow. A larger ligand breaks down only by the one or two routes that a rough search with the learned potential PET-MAD found easiest, and takes H in one order. That choice matters: for one Ru precursor, adding other cycles' carbon fragments cut the growth 7 to 600 times, and the precursor's own deposition thousands of times.", "rates": "Harmonic transition-state theory, on the adsorbates' own modes less a saddle's lowest, with those under 50 cm⁻¹ raised to that, and ideal gases with their full entropy. There's no tunnelling, and equivalent paths count once. Diffusion and a molecule's landing in its adsorbed state are assumed to have no barrier. An atom joins or leaves a solid, with no barrier, as a bare adatom. On a flat face a lone one usually lies well above the solid, so the last ligand may leave more easily at a real step or island. A metal atom can also do so with one of the face's O, as at a kink, and in a further run with one halogen. Either can give etching, which may or may not be real. Where DFT's layers of a compound film's own elements, or of Al or Zn, gather into islands, atoms also pass straight between those and the solids, which can speed etching as well as growth, though a step's values are a lone adatom's. Other atoms first have to leave theirs.", "simulation": "Our own mean-field rate equations, with 15 sites a nm² and nothing fitted to measurements, ran from the clean face for up to 100 cycles. Residues can go on building up for thousands, so even a growth that isn't marked as still changing may later fall, or stop. By-products never return, one with a metal, Si or B but no C or H leaves no faster than its vapour pressure in that functional allows (where it isn't also a reactant, and the calculated solids and 100 Pa of O2 can make it up; RPBE's is often many powers of ten above the others', and can give false etching), and the face keeps its structure. In a cycle, residues stay on top and block the face, and a solid that their chemical potentials favour is only noted. The precursor was also run by itself, on the steps that all its cycles on this face share, and once more with its metal's carbides, nitrides, oxides and phosphides free to grow and one atomic layer of the film within reach. Any carbon of its own can also become graphite, with no barrier, in a third such run, and in no other. In those three its own O, and its N except on a nitride, are crowded as its other fragments are. No other solid has a surface of its own, so the model can miss the growth of an oxide that ends a real window. The cycles ended sooner only where they repeated exactly, or were very slow to integrate. Any others are marked as still changing if their deposit varied by over 5% plus 0.005 atoms a nm² in the last 30, unless they swing. A swing's mean can depend on the time steps. Bare foreign adatoms that are under 1e-20 a site name no solid, unless the face also holds islands of them, or bare carbon chains.", "crowding": "A fragment's binding weakens as in DFT's layers of it, or of one with the same two or more atoms other than H, and steeply beyond the densest, which a small cell can make too sharp for a large ligand. Any other, and NH3, is raised by the layer's spreading pressure times its van der Waals footprint, and if it's volatile by at most its binding. Any attraction in DFT's layers is left out, unless single atoms gather into islands. A gas with a calculated vapour pressure counts as volatile above 1e-4 Pa, a sharp switch that can itself start or stop the growth. Only this cycle's own layers lend their curves, so another cycle on this face may crowd the same fragment differently. A molecule that may lie on top of the layer takes almost no room, so one that evaporates slowly can pile up past a layer. A metal complex's saddle is raised as its reactants are, and any other by the mean of its two sides. There are no hydrogen bonds between unlike species, so NH3 and H2O are hindered too much. In 5678 of our rev-vdW-DF2 calculations of a fragment or a saddle in a layer of another, made after this rule was chosen, the mean rise was 0.52 eV, and 0.80 eV by this rule, whose mean error was 0.50 eV (77% of the rises' mean size). 40% of those layers were of O, CO, Cl or F, and 75% on pure metals. A full layer can jam, since a step's products need their whole size in it, which can give a false lack of growth. Growth can be very sensitive to those sizes: making one residue 7% smaller cut one cycle's a hundredfold, and giving fragments that differ only in H their own sizes, in place of one, moved some onsets by over 200 K, in several functionals alike. The model also assumes that H crowds only H, that bare metal atoms crowd only each other, that a co-reactant's own O, N, halogen, Si, B, Al or Zn species crowd only each other (but for O beside a halide or oxide precursor), and that all the rest crowd each other. In DFT's layers those groups do crowd each other. The assumption stands in for a real layer's defects and for reactions on top of it, so the groups' amounts can add up to more than a real face holds. One further run has a single group. Where a layer was calculated in two cells, and its lone fragment binds more strongly in the wider one than in the narrower, that gain is left out, as is any smaller repulsion."}, "checks_against_measurements": ["This model missed our pass mark against published processes (70% of each outcome right, and temperatures within 50 K, better than guessing their median and 75% in order). So did an earlier version, whose cases guided its changes. It ran at its own doses, on flat faces, and is fitted to no case, but wasn't built blind to any. Growth counted, self-limited or not, at any temperature that the paper tried, unless one foreign solid stayed favoured. The figures are rev-vdW-DF2's. Its new cases are too few for a pass. Of 6 processes that grew the metal, it grew it in 3, but all of those are just old cases with one more dose. In 6 that grew an oxide or a nitride, it grew no metal, but nothing else either. For 7 precursors, its temperatures of decomposition were a mean 219 K from the published ones (42% of the absolute temperature; +162 K with its sign), or 120 K (23%; +40 K) if their carbon can become graphite, against 85 K for guessing their median. Many of the published ones are only upper bounds, and one is disputed. On the old cases, which are no test of the changes, it grew the metal in 19 of the 24 that did (RPBE in 4, and rev-vdW-DF2 in 2 if every adsorbate crowds every other), and wrongly in 3 of the 11 that didn't. It was off by 78 K (16%; +58 K) in 18 lowest reported temperatures of growth, against 47 K for guessing, and by 267 K (50%; +255 K) in 8 of decomposition, or 126 K (24%; +37 K) with graphite, against 86 K. Temperatures outside 50 to 650 °C count as those ends, and without graphite 9 of the 15 precursors didn't decompose below 650 °C. Most of the processes that grew the metal burn the ligands of Ru, Rh or Ir, and none confirms the model's growth from a chloride, or of a silicide or an aluminide.", "Against the tabulated enthalpies of 26 whole reactions of 12 precursors (halides, carbonyls and RuO₄), for each molecule of precursor, the mean absolute error was 1.57 eV (47% of the mean size) in rev-vdW-DF2, 1.59 (47%) in r²SCAN+rVV10, 1.94 (57%) in optB88-vdW and 1.76 (52%) in RPBE. Every one was too far uphill in every method, so the methods' spread doesn't show this error. VASP repeated three of them in all but RPBE, and was a further 0.05 to 0.36 eV uphill (2% to 13% of the error). In rev-vdW-DF2, 93 differences between them of over 0.3 eV (5.1 on average) were 15% off, and 95% had the right sign. So rev-vdW-DF2 missed our pass mark (0.5 eV and 15%). For 3 that burn two precursors' ligands, the mean absolute error was 5.53 eV (8.9% of the mean size) in rev-vdW-DF2, 4.46 (7.1%) in r²SCAN+rVV10, 5.67 (9.1%) in optB88-vdW and 4.88 (7.8%) in RPBE. So rev-vdW-DF2 missed our pass mark (the same).", "Against 15 barriers of small molecules on Ru, Rh, Ir and NiAl, derived from measurements (three are those of functionals that match molecular beams, one of them RPBE), the mean absolute error was 0.41 eV (46% of the mean size) in rev-vdW-DF2, 0.50 (55%) in r²SCAN+rVV10, 0.35 (39%) in optB88-vdW and 0.16 (18%) in RPBE. On average rev-vdW-DF2 put the 7 from the gas 0.56 eV (77%) too low, the 5 splittings on the surface 0.29 eV (31%) too low and the 3 recombinations 0.28 eV (22%) too high. In rev-vdW-DF2, 29 differences between them of over 0.2 eV (0.87 on average) were 58% off, and 86% had the right sign. So rev-vdW-DF2 missed our pass mark (0.2 eV and 25%, with differences under 50% off and 85% right in sign). RPBE met it. Trends between faces are barely tested. No measured case had a halogen, a precursor or a large ligand, or was on Mo or a silicide.", "Against 9 binding energies of H, O and small molecules on Ru, Rh and Ir, derived from measurements, the mean absolute error was 0.33 eV (29% of the mean size) in rev-vdW-DF2, 0.49 (43%) in r²SCAN+rVV10, 0.33 (29%) in optB88-vdW and 0.29 (25%) in RPBE. In rev-vdW-DF2, all of them were too strong. RPBE's error is mostly that of NH₃ and two alkanes, which it binds too weakly or not at all. In rev-vdW-DF2, 7 differences between them of over 0.2 eV (0.61 on average) were 25% off, and 100% had the right sign. So rev-vdW-DF2 missed our pass mark (0.2 eV and 25%, with differences under 50% off and 85% right in sign). Trends between faces are barely tested. No measured case had a halogen, a precursor or a large ligand, or was on Mo or a compound."], "this_network": {"fragments": 66, "steps": {"with a saddle": 125, "with an estimated top": 1, "dropped, since a fragment of theirs falls apart by itself": 1, "left out for want of a value": 1}, "layers": 11, "left_out": ["CH2* + O* → CH* + OH*"]}, "how_steps_are_given": "Each functional's list is the reaction energy and the barrier (electronic, in eV), and log10 of the rate constant per second at 200, 300 and 400 °C. All are for the bare face, and count from reactants that lie apart, so crowding changes them. A rate is the constant times each reactant's coverage, and a landing's is for one site at its dose's pressure. The bonds and the prefactor are rev-vdW-DF2's, and the prefactor goes with the electronic barrier at 300 °C. The lists of fastest steps rank only scissions, chosen transfers and desorption, and not additions or most other reverse steps, which may be faster.", "cycle": {"simulation": "rev-vdW-DF2's at 200 °C", "outcome": "self-limited growth", "its last cycle's balance for each Rh atom, to two figures, without traces but with side reactions, which an endless supply of gas can make huge": "Rh(acac)(CO)2(g) + 3.8e+06 O3(g) → Rh(s) + 5.7 CO2(g) + 1.2 CO(g) + 1.8 H2(g) + 5.7e+06 O2(g) + 1.7 H2O(g)", "route": "One closed route along that cycle's net flows, for one unit of Rh. Others run beside it, so its net reaction needn't be the balance.", "net": {"reaction": "Rh(acac)(CO)2(g) + 49/4 O3(g) → Rh(s) + 7 CO2(g) + 5/4 H2(g) + 49/4 O2(g) + 9/4 H2O(g)", "electronic energy, and free energy at 200, 300 and 400 °C with each gas at 1 bar, in eV": {"rev-vdW-DF2": [-41.64, -47.85, -49.14, -50.39], "r²SCAN+rVV10": [-47.24, -53.46, -54.74, -56.0], "optB88-vdW": [-42.17, -48.38, -49.67, -50.93], "RPBE": [-43.32, -49.53, -50.82, -52.08]}, "agreement": "The functionals agree on the sign at 300 °C, where they differ by up to 5.60 eV, or 11% of its mean size.", "by_other_methods": {"about": "Enthalpy at 298 K, partly from measurement. The gases and the solid's free atoms are in each method, in Gaussians, with rev-vdW-DF2's vibrations. The atoms condense by their elements' measured enthalpies of sublimation (CRC Handbook, 2000), and a compound forms from its elements in rev-vdW-DF2. It has no spin–orbit coupling, whose lowering of a heavy atom would put deposition further downhill. No rate or simulation uses it. Against the tabulated enthalpies of 12 reductions of gaseous halides and oxides by H₂, the mean absolute error was 0.46 eV (20% of the mean size) in ωB97M-V, 0.55 (23%) in ωB97M(2) and 0.35 (15%) in CCSD(T). So ωB97M-V missed our pass mark (0.5 eV and 15%). On the 26 reactions by which the slabs' methods were checked, the mean absolute error was 0.72 eV (21% of the mean size) in ωB97M-V, 0.85 (25%) in ωB97M(2) and 0.32 (9.4%) in CCSD(T). On the 3 that burn ligands, the mean absolute error was 1.68 eV (2.7% of the mean size) in ωB97M-V, 1.68 (2.7%) in ωB97M(2) and 0.32 (2.1%) in CCSD(T) (on the 1 that gave a value). No scored case had Rh or Ir.", "enthalpy_at_25_°C_eV": {"CCSD(T)": -46.42, "ωB97M-V": -50.39, "ωB97M(2)": -49.53}}}, "doses": [{"dose": "Rh(acac)(CO)2", "sum": "Rh(acac)(CO)2(g) + 4 O* → Rh(s) + 4 CO2(g) + 5/4 H2(g) + 3/2 CH3C*", "steps": [{"step": "Rh(acac)(CO)2(g) → Rh(acac)(CO)2*", "rev-vdW-DF2": [-3.27, 0.0, 3.7, 3.7, 3.6], "r²SCAN+rVV10": [-3.95, 0.0, 3.7, 3.7, 3.6], "optB88-vdW": [-3.27, 0.0, 3.7, 3.7, 3.6], "RPBE": [-0.67, 0.0, 3.7, 3.1, 2.4]}, {"step": "Rh(acac)(CO)2* → Rh(CH3C(O)CHC(CH2)O)(CO)2* + H*", "rev-vdW-DF2": [-0.44, 0.35, 10.5, 10.9, 11.2], "r²SCAN+rVV10": [-0.55, 0.33, 10.7, 11.1, 11.4], "optB88-vdW": [-0.37, 0.43, 9.6, 10.2, 10.6], "RPBE": [-0.31, 0.42, 9.7, 10.3, 10.7], "bonds_at_the_saddle": "C–H 1.41 Å", "log10_prefactor": 14.0}, {"step": "Rh(CH3C(O)CHC(CH2)O)(CO)2* → Rh(CO)2* + CH3C(O)CHC(CH2)O*", "note": "Its top is the highest of several saddles.", "rev-vdW-DF2": [0.36, 1.0, 3.4, 5.2, 6.5], "r²SCAN+rVV10": [0.27, 1.09, 2.4, 4.4, 5.8], "optB88-vdW": [0.47, 1.01, 3.3, 5.2, 6.5], "RPBE": [0.46, 0.9, 4.5, 6.1, 7.3], "bonds_at_the_saddle": "Rh–O 2.11 Å", "log10_prefactor": 14.0}, {"step": "CH3C(O)CHC(CH2)O* → CH2C(O)CHC(CH2)O* + H*", "rev-vdW-DF2": [-0.4, 0.26, 10.7, 10.9, 11.1], "r²SCAN+rVV10": [-0.52, 0.2, 11.3, 11.4, 11.6], "optB88-vdW": [-0.29, 0.39, 9.3, 9.8, 10.2], "RPBE": [-0.12, 0.52, 7.9, 8.7, 9.2], "bonds_at_the_saddle": "C–H 1.44 Å", "log10_prefactor": 13.2}, {"step": "CH2C(O)CHC(CH2)O* → CH2C(O)CHC(CH)O* + H*", "rev-vdW-DF2": [0.54, 1.13, 3.2, 5.1, 6.4], "r²SCAN+rVV10": [0.63, 1.24, 2.0, 4.1, 5.5], "optB88-vdW": [0.62, 1.2, 2.4, 4.4, 5.8], "RPBE": [0.38, 0.99, 4.7, 6.3, 7.4], "bonds_at_the_saddle": "C–H 1.58 Å", "log10_prefactor": 15.0}, {"step": "CH2C(O)CHC(CH)O* → CH2C(O)CHCO* + CH*", "rev-vdW-DF2": [-0.68, 0.52, 7.8, 8.7, 9.4], "r²SCAN+rVV10": [-0.86, 0.52, 7.8, 8.7, 9.4], "optB88-vdW": [-0.59, 0.6, 7.0, 8.1, 8.8], "RPBE": [-0.45, 0.65, 6.4, 7.6, 8.4], "bonds_at_the_saddle": "C–C 1.82 Å", "log10_prefactor": 13.3}, {"step": "CH2C(O)CHCO* → CH2C(CH)O* + CO*", "rev-vdW-DF2": [-0.26, 0.82, 5.4, 6.9, 7.9], "r²SCAN+rVV10": [-0.28, 0.91, 4.4, 6.1, 7.3], "optB88-vdW": [-0.23, 0.81, 5.5, 7.0, 8.0], "RPBE": [-0.44, 0.6, 7.7, 8.8, 9.6], "bonds_at_the_saddle": "C–C 1.83 Å", "log10_prefactor": 14.1}, {"step": "CH2C(CH)O* → CH2C(C)O* + H*", "rev-vdW-DF2": [-0.1, 0.45, 10.3, 10.9, 11.4], "r²SCAN+rVV10": [-0.17, 0.56, 9.1, 10.0, 10.6], "optB88-vdW": [-0.02, 0.47, 10.1, 10.8, 11.3], "RPBE": [-0.04, 0.23, 12.6, 12.9, 13.1], "bonds_at_the_saddle": "C–H 1.55 Å", "log10_prefactor": 14.9}, {"step": "Rh(CO)2* → Rh(CO)* + CO*", "rev-vdW-DF2": [0.16, 0.29, 10.0, 10.6, 11.0], "r²SCAN+rVV10": [0.25, 0.35, 9.4, 10.1, 10.5], "optB88-vdW": [0.13, 0.24, 10.6, 11.0, 11.4], "RPBE": [0.0, 0.12, 11.8, 12.0, 12.2], "bonds_at_the_saddle": "Rh–O 3.14 Å", "log10_prefactor": 13.1}, {"step": "CH2C(C)O* → CH2CO* + C*", "rev-vdW-DF2": [-0.29, 0.55, 8.4, 9.3, 10.0], "r²SCAN+rVV10": [-0.39, 0.65, 7.3, 8.5, 9.3], "optB88-vdW": [-0.27, 0.54, 8.5, 9.4, 10.1], "RPBE": [-0.27, 0.39, 10.1, 10.8, 11.2], "bonds_at_the_saddle": "C–C 1.99 Å", "log10_prefactor": 14.2}, {"step": "CH2CO* → CHCO* + H*", "rev-vdW-DF2": [-0.17, 0.5, 9.6, 10.3, 10.8], "r²SCAN+rVV10": [-0.14, 0.56, 8.9, 9.7, 10.3], "optB88-vdW": [-0.12, 0.55, 9.0, 9.8, 10.4], "RPBE": [-0.26, 0.4, 10.6, 11.2, 11.6], "bonds_at_the_saddle": "C–H 1.54 Å", "log10_prefactor": 14.7}, {"step": "CHCO* → CO* + CH*", "rev-vdW-DF2": [-1.19, 0.24, 11.0, 11.4, 11.7], "r²SCAN+rVV10": [-1.33, 0.2, 11.4, 11.8, 12.0], "optB88-vdW": [-1.13, 0.32, 10.1, 10.7, 11.0], "RPBE": [-1.11, 0.31, 10.2, 10.8, 11.1], "bonds_at_the_saddle": "C–C 1.59 Å", "log10_prefactor": 13.5}, {"step": "Rh(CO)* → Rh* + CO*", "rev-vdW-DF2": [0.14, 0.35, 9.2, 9.9, 10.3], "r²SCAN+rVV10": [0.17, 0.31, 9.6, 10.2, 10.6], "optB88-vdW": [0.18, 0.34, 9.3, 9.9, 10.4], "RPBE": [0.25, 0.42, 8.5, 9.3, 9.8], "bonds_at_the_saddle": "Rh–C 2.54 Å", "log10_prefactor": 12.9}, {"step": "CO* + O* → CO2*", "times": "4", "rev-vdW-DF2": [0.95, 1.43, -2.1, 0.6, 2.5], "r²SCAN+rVV10": [1.12, 1.54, -3.2, -0.3, 1.7], "optB88-vdW": [0.86, 1.39, -1.6, 1.0, 2.9], "RPBE": [0.38, 1.36, -1.2, 1.3, 3.1], "bonds_at_the_saddle": "O–C 1.78 Å", "log10_prefactor": 13.2}, {"step": "CO2* → CO2(g)", "times": "4", "rev-vdW-DF2": [0.17, 0.17, 12.3, 12.4, 12.5], "r²SCAN+rVV10": [0.27, 0.27, 11.3, 11.6, 11.8], "optB88-vdW": [0.23, 0.23, 11.7, 11.9, 12.1], "RPBE": [-0.11, 0.0, 13.0, 13.1, 13.1], "log10_prefactor": 14.0}, {"step": "Rh* → Rh(s)", "reaction_energy_eV": {"rev-vdW-DF2": -1.55, "r²SCAN+rVV10": -1.62, "optB88-vdW": -1.47, "RPBE": -1.36}}, {"step": "2 CH* → C2H2*", "times": "3/2", "rev-vdW-DF2": [0.46, 1.14, 0.6, 2.8, 4.3], "r²SCAN+rVV10": [0.57, 1.21, -0.1, 2.1, 3.7], "optB88-vdW": [0.4, 1.13, 0.7, 2.9, 4.4], "RPBE": [0.4, 1.13, 0.8, 2.9, 4.4], "bonds_at_the_saddle": "C–C 2.31 Å", "log10_prefactor": 12.8}, {"step": "C2H2* + H* → CH2CH*", "times": "3/2", "rev-vdW-DF2": [0.42, 0.63, 6.1, 7.3, 8.2], "r²SCAN+rVV10": [0.46, 0.67, 5.7, 7.0, 7.9], "optB88-vdW": [0.37, 0.64, 6.0, 7.3, 8.1], "RPBE": [0.35, 0.62, 6.2, 7.4, 8.3], "bonds_at_the_saddle": "C–H 1.50 Å", "log10_prefactor": 12.9}, {"step": "CH2CH* → CH2C* + H*", "times": "3/2", "rev-vdW-DF2": [-0.48, 0.13, 12.3, 12.5, 12.6], "r²SCAN+rVV10": [-0.53, 0.12, 12.4, 12.6, 12.6], "optB88-vdW": [-0.44, 0.17, 11.9, 12.1, 12.2], "RPBE": [-0.45, 0.15, 12.1, 12.3, 12.4], "bonds_at_the_saddle": "C–H 1.48 Å", "log10_prefactor": 13.6}, {"step": "CH2C* + H* → CH3C*", "times": "3/2", "rev-vdW-DF2": [-0.23, 0.64, 6.2, 7.5, 8.4], "r²SCAN+rVV10": [-0.14, 0.68, 5.8, 7.1, 8.1], "optB88-vdW": [-0.3, 0.66, 6.1, 7.3, 8.2], "RPBE": [-0.42, 0.64, 6.3, 7.5, 8.4], "bonds_at_the_saddle": "C–H 1.61 Å", "log10_prefactor": 13.1}, {"step": "C* + H* → CH*", "rev-vdW-DF2": [-0.28, 0.74, 5.5, 6.9, 7.8], "r²SCAN+rVV10": [-0.17, 0.82, 4.7, 6.2, 7.3], "optB88-vdW": [-0.35, 0.74, 5.5, 6.9, 7.9], "RPBE": [-0.37, 0.73, 5.6, 7.0, 8.0], "bonds_at_the_saddle": "C–H 1.61 Å", "log10_prefactor": 13.4}, {"step": "2 H* → H2*, with no saddle by assumption", "times": "5/4", "note": "Many starts of H2* fell apart as they relaxed on the learned potential PET-MAD, so the simulation lets it split and rejoin with no saddle, beside any path that has one. DFT didn't test that.", "reaction_energy_eV": {"rev-vdW-DF2": 0.57, "r²SCAN+rVV10": 0.62, "optB88-vdW": 0.53, "RPBE": 0.53}}, {"step": "H2* → H2(g)", "times": "5/4", "rev-vdW-DF2": [0.47, 0.47, 9.4, 10.2, 10.7], "r²SCAN+rVV10": [0.65, 0.65, 7.4, 8.6, 9.3], "optB88-vdW": [0.39, 0.39, 10.3, 10.9, 11.3], "RPBE": [0.22, 0.22, 12.0, 12.3, 12.6], "log10_prefactor": 14.3}]}, {"dose": "O3", "sum": "49/4 O3(g) + 3/2 CH3C* → 3 CO2(g) + 49/4 O2(g) + 9/4 H2O(g) + 4 O*", "steps": [{"step": "O3(g) → O2* + O*", "times": "49/4", "note": "No minimum was found for O3*, whose pieces stand for it.", "rev-vdW-DF2": [-5.22, 0.0, 5.1, 5.0, 5.0], "r²SCAN+rVV10": [-5.83, 0.0, 5.1, 5.0, 5.0], "optB88-vdW": [-5.32, 0.0, 5.1, 5.0, 5.0], "RPBE": [-4.15, 0.0, 5.1, 5.0, 5.0]}, {"step": "CH3C* + O* → CH3CO*", "times": "3/2", "rev-vdW-DF2": [0.38, 1.68, -4.8, -1.6, 0.6], "r²SCAN+rVV10": [0.46, 1.79, -5.9, -2.6, -0.3], "optB88-vdW": [0.31, 1.67, -4.6, -1.5, 0.7], "RPBE": [0.18, 1.67, -4.6, -1.6, 0.6], "bonds_at_the_saddle": "C–O 1.87 Å", "log10_prefactor": 13.1}, {"step": "CH3CO* + O* → CH3C(O)O*", "times": "3/2", "rev-vdW-DF2": [-0.23, 0.86, 3.0, 4.6, 5.8], "r²SCAN+rVV10": [-0.21, 0.9, 2.6, 4.3, 5.5], "optB88-vdW": [-0.25, 0.89, 2.7, 4.4, 5.5], "RPBE": [-0.45, 0.98, 1.7, 3.6, 4.9], "bonds_at_the_saddle": "C–O 1.74 Å", "log10_prefactor": 12.2}, {"step": "CH3C(O)O* → CH2C(O)O* + H*", "times": "3/2", "rev-vdW-DF2": [0.37, 1.02, 3.1, 4.8, 5.9], "r²SCAN+rVV10": [0.23, 0.94, 4.1, 5.5, 6.6], "optB88-vdW": [0.48, 1.15, 1.9, 3.7, 5.0], "RPBE": [0.8, 1.43, -1.2, 1.2, 2.9], "bonds_at_the_saddle": "C–H 1.48 Å", "log10_prefactor": 13.8}, {"step": "CH2C(O)O* → CHC(O)O* + H*", "times": "3/2", "rev-vdW-DF2": [0.26, 0.81, 6.3, 7.6, 8.5], "r²SCAN+rVV10": [0.34, 0.92, 5.1, 6.6, 7.7], "optB88-vdW": [0.34, 0.88, 5.5, 7.0, 8.0], "RPBE": [0.11, 0.65, 8.0, 9.0, 9.7], "bonds_at_the_saddle": "C–H 1.60 Å", "log10_prefactor": 14.7}, {"step": "CHC(O)O* → CO2* + CH*", "times": "3/2", "rev-vdW-DF2": [-0.69, 0.37, 9.6, 10.2, 10.7], "r²SCAN+rVV10": [-0.69, 0.36, 9.7, 10.3, 10.7], "optB88-vdW": [-0.7, 0.42, 9.0, 9.7, 10.2], "RPBE": [-1.02, 0.46, 8.6, 9.4, 9.9], "bonds_at_the_saddle": "C–C 1.77 Å", "log10_prefactor": 13.4}, {"step": "O2* → O2(g)", "times": "49/4", "rev-vdW-DF2": [1.7, 1.7, -1.0, 2.1, 4.2], "r²SCAN+rVV10": [1.71, 1.71, -1.1, 2.0, 4.1], "optB88-vdW": [1.73, 1.73, -1.3, 1.8, 3.9], "RPBE": [0.92, 0.92, 7.3, 8.9, 10.0], "log10_prefactor": 17.0}, {"step": "CH* + O* → HCO*", "times": "3/2", "rev-vdW-DF2": [0.4, 1.68, -4.6, -1.5, 0.7], "r²SCAN+rVV10": [0.52, 1.84, -6.3, -2.9, -0.4], "optB88-vdW": [0.36, 1.69, -4.6, -1.5, 0.7], "RPBE": [0.28, 1.66, -4.4, -1.3, 0.9], "bonds_at_the_saddle": "C–O 1.81 Å", "log10_prefactor": 13.3}, {"step": "HCO* → CO* + H*", "times": "3/2", "rev-vdW-DF2": [-1.08, 0.34, 10.3, 10.8, 11.2], "r²SCAN+rVV10": [-1.15, 0.31, 10.7, 11.2, 11.5], "optB88-vdW": [-1.01, 0.39, 9.8, 10.4, 10.9], "RPBE": [-1.15, 0.35, 10.2, 10.8, 11.2], "bonds_at_the_saddle": "C–H 1.19 Å", "log10_prefactor": 13.9}, {"step": "CO* + O* → CO2*", "times": "3/2", "values": "as above"}, {"step": "CO2* → CO2(g)", "times": "3", "values": "as above"}, {"step": "H* + O* → OH*", "times": "9/4", "rev-vdW-DF2": [0.29, 1.29, 0.6, 2.9, 4.5], "r²SCAN+rVV10": [0.29, 1.4, -0.6, 1.9, 3.7], "optB88-vdW": [0.25, 1.3, 0.4, 2.8, 4.4], "RPBE": [0.3, 1.27, 0.8, 3.1, 4.7], "bonds_at_the_saddle": "O–H 1.36 Å", "log10_prefactor": 14.2}, {"step": "OH* + H* → H2O*", "times": "9/4", "rev-vdW-DF2": [0.03, 0.95, 4.0, 5.8, 7.0], "r²SCAN+rVV10": [0.17, 1.14, 2.0, 4.1, 5.5], "optB88-vdW": [-0.01, 0.94, 4.1, 5.8, 7.0], "RPBE": [-0.24, 0.77, 5.9, 7.3, 8.3], "bonds_at_the_saddle": "O–H 1.53 Å", "log10_prefactor": 14.1}, {"step": "H2O* → H2O(g)", "times": "9/4", "rev-vdW-DF2": [0.5, 0.5, 10.1, 10.8, 11.3], "r²SCAN+rVV10": [0.64, 0.64, 8.6, 9.6, 10.2], "optB88-vdW": [0.51, 0.51, 10.0, 10.7, 11.2], "RPBE": [0.08, 0.08, 13.0, 13.1, 13.1], "log10_prefactor": 15.2}]}]}, "competing_reactions": {"fastest_steps_of_each_reactant_and_ligand": {"Rh(acac)(CO)2*": [{"step": "Rh(acac)(CO)2* → Rh(acac)(CO)* + CO*", "rev-vdW-DF2": [-0.12, 0.24, 10.6, 11.0, 11.3], "r²SCAN+rVV10": [-0.1, 0.23, 10.6, 11.1, 11.4], "optB88-vdW": [-0.08, 0.25, 10.5, 10.9, 11.3], "RPBE": [-0.17, 0.24, 10.6, 11.0, 11.3], "bonds_at_the_saddle": "Rh–C 2.66 Å", "log10_prefactor": 13.1}, {"step": "Rh(acac)(CO)2* → Rh(CH3C(O)CHC(CH2)O)(CO)2* + H*", "values": "as above"}, {"step": "Rh(acac)(CO)2* + O* → Rh(CH3C(O)CHC(CH2)O)(CO)2* + OH*", "rev-vdW-DF2": [-0.15, 0.93, 4.0, 5.5, 6.6], "r²SCAN+rVV10": [-0.26, 0.97, 3.5, 5.1, 6.2], "optB88-vdW": [-0.11, 0.93, 3.9, 5.4, 6.5], "RPBE": [-0.01, 0.96, 3.6, 5.2, 6.3], "bonds_at_the_saddle": "C–H 1.48 Å, H–O 1.14 Å", "log10_prefactor": 13.6}, {"step": "Rh(acac)(CO)2* → Rh(acac)(CO)2(g)", "rev-vdW-DF2": [3.27, 3.27, -15.3, -9.2, -5.0], "r²SCAN+rVV10": [3.95, 3.95, -22.5, -15.2, -10.1], "optB88-vdW": [3.27, 3.27, -15.3, -9.3, -5.0], "RPBE": [0.67, 0.67, 12.4, 13.1, 13.1], "log10_prefactor": 19.5}], "acac*": [{"step": "acac* → CH3C(O)CHC(CH2)O* + H*", "rev-vdW-DF2": [-0.29, 0.39, 10.5, 11.1, 11.4], "r²SCAN+rVV10": [-0.41, 0.32, 11.2, 11.6, 11.9], "optB88-vdW": [-0.25, 0.46, 9.8, 10.4, 10.9], "RPBE": [-0.26, 0.43, 10.1, 10.7, 11.2], "bonds_at_the_saddle": "C–H 1.42 Å", "log10_prefactor": 14.5}, {"step": "acac* + O* → CH3C(O)CHC(CH2)O* + OH*", "rev-vdW-DF2": [0.0, 1.11, 3.2, 5.0, 6.3], "r²SCAN+rVV10": [-0.12, 1.1, 3.3, 5.1, 6.4], "optB88-vdW": [0.01, 1.17, 2.5, 4.4, 5.8], "RPBE": [0.04, 1.17, 2.6, 4.5, 5.9], "bonds_at_the_saddle": "C–H 1.43 Å, H–O 1.35 Å", "log10_prefactor": 14.8}], "CO*": [{"step": "CO* → CO(g)", "rev-vdW-DF2": [2.1, 2.1, -5.7, -1.9, 0.7], "r²SCAN+rVV10": [2.3, 2.3, -7.8, -3.7, -0.8], "optB88-vdW": [2.0, 2.0, -4.6, -1.0, 1.5], "RPBE": [1.58, 1.58, -0.2, 2.7, 4.6], "log10_prefactor": 16.6}, {"step": "CO* → C* + O*", "rev-vdW-DF2": [0.96, 2.8, -16.9, -11.8, -8.2], "r²SCAN+rVV10": [0.79, 2.83, -17.2, -12.1, -8.4], "optB88-vdW": [1.0, 2.84, -17.4, -12.2, -8.5], "RPBE": [1.24, 3.04, -19.5, -13.9, -10.0], "bonds_at_the_saddle": "C–O 1.86 Å", "log10_prefactor": 12.8}]}, "the_precursor_alone": {"about": "One dose and purge of the precursor on the clean face at 400 °C, in rev-vdW-DF2's simulation.", "gases_given_off_less_taken_up_per_nm2": {"CO(g)": 180, "H2(g)": 93, "C2H2(g)": 57, "Rh(acac)(CO)2(g)": -51, "CH2CO(g)": 30}, "left_on_each_nm2": {"C2*": 4.8, "C*": 1.1, "CHC*": 0.07}, "one_of_its_routes": "Rh(acac)(CO)2(g) → Rh(s) + CH2CO(g) + C2H2(g) + 3 CO(g) + 3/2 H2(g)", "steps": [{"step": "Rh(acac)(CO)2(g) → Rh(acac)(CO)2*", "values": "as above"}, {"step": "Rh(acac)(CO)2* → Rh(CH3C(O)CHC(CH2)O)(CO)2* + H*", "values": "as above"}, {"step": "Rh(CH3C(O)CHC(CH2)O)(CO)2* → Rh(CO)2* + CH3C(O)CHC(CH2)O*", "values": "as above"}, {"step": "CH3C(O)CHC(CH2)O* → CH2C(O)CHC(CH2)O* + H*", "values": "as above"}, {"step": "CH2C(O)CHC(CH2)O* → CH2C(O)CHC(CH)O* + H*", "values": "as above"}, {"step": "CH2C(O)CHC(CH)O* → CH2C(O)CHCO* + CH*", "values": "as above"}, {"step": "CH2C(O)CHCO* → CH2C(CH)O* + CO*", "values": "as above"}, {"step": "CH2C(CH)O* → CH2C(C)O* + H*", "values": "as above"}, {"step": "Rh(CO)2* → Rh(CO)* + CO*", "values": "as above"}, {"step": "CH2C(C)O* → CH2CO* + C*", "values": "as above"}, {"step": "CH2CO* → CH2CO(g)", "rev-vdW-DF2": [1.78, 1.78, -0.5, 2.7, 4.9], "r²SCAN+rVV10": [2.08, 2.08, -3.7, 0.0, 2.6], "optB88-vdW": [1.71, 1.71, 0.2, 3.3, 5.4], "RPBE": [0.81, 0.81, 9.8, 11.2, 12.1], "log10_prefactor": 18.3}, {"step": "Rh(CO)* → Rh* + CO*", "values": "as above"}, {"step": "CO* → CO(g)", "times": "3", "values": "as above"}, {"step": "C* + H* → CH*", "values": "as above"}, {"step": "2 CH* → C2H2*", "values": "as above"}, {"step": "C2H2* → C2H2(g)", "rev-vdW-DF2": [2.86, 2.86, -13.0, -7.8, -4.2], "r²SCAN+rVV10": [3.15, 3.15, -16.1, -10.4, -6.4], "optB88-vdW": [2.71, 2.71, -11.5, -6.6, -3.1], "RPBE": [2.1, 2.1, -5.0, -1.2, 1.5], "log10_prefactor": 17.3}, {"step": "2 H* → H2*", "times": "3/2", "rev-vdW-DF2": [0.57, 0.59, 7.6, 8.9, 9.8], "r²SCAN+rVV10": [0.62, 0.63, 7.1, 8.5, 9.4], "optB88-vdW": [0.53, 0.57, 8.1, 9.3, 10.1], "RPBE": [0.53, 0.55, 8.1, 9.3, 10.1], "bonds_at_the_saddle": "H–H 1.17 Å", "log10_prefactor": 14.1}, {"step": "H2* → H2(g)", "times": "3/2", "values": "as above"}, {"step": "Rh* → Rh(s)", "values": "as above"}]}, "by_thermodynamics": {"about": "Each reactant's most favourable overall reaction by itself or with the film, whatever its rate, among the calculated solids and this network's gases, by rev-vdW-DF2's free energy at 300 °C.", "Rh(acac)(CO)2": {"reaction": "Rh(acac)(CO)2(g) → Rh(s) + 13/4 C(s) + 2 CO2(g) + 7/4 CH4(g)", "electronic energy, and free energy at 200, 300 and 400 °C with each gas at 1 bar, in eV": {"rev-vdW-DF2": [-2.56, -4.16, -4.47, -4.76], "r²SCAN+rVV10": [-2.56, -4.16, -4.46, -4.75], "optB88-vdW": [-2.48, -4.07, -4.38, -4.67], "RPBE": [-2.2, -3.8, -4.1, -4.4]}, "agreement": "The functionals agree on the sign at 300 °C, where they differ by up to 0.37 eV, or 9% of its mean size."}, "O3": {"reaction": "3/2 Rh(s) + O3(g) → 3/2 RhO2(s)", "electronic energy, and free energy at 200, 300 and 400 °C with each gas at 1 bar, in eV": {"rev-vdW-DF2": [-5.55, -4.43, -4.21, -3.99], "r²SCAN+rVV10": [-6.35, -5.22, -5.01, -4.79], "optB88-vdW": [-5.94, -4.82, -4.6, -4.38], "RPBE": [-4.22, -3.1, -2.88, -2.67]}, "agreement": "The functionals agree on the sign at 300 °C, where they differ by up to 2.13 eV, or 51% of its mean size."}}, "decomposition_in_the_gas": {"method": "Single points in Gaussian bases in our DFT code, on PBE0-D3(BJ) structures, for the single steps that a search with the learned potential OrbMol-v2 found likeliest. Saddles have transition-state theory's rates, and bonds that break without one a ceiling, from rejoining at every collision. The rates are for 10 Pa of the vapour in 100 Pa of N2, and are forward ones alone, so less is lost where the products rejoin. Surfaces, chains and routes of several steps aren't counted, and can be far faster. Against 5 measured rates of silanes' and aluminium alkyls' eliminations at high pressure, the rates were off by a mean factor of 18.1 in ωB97M-V, 19.8 in PBE0-D3(BJ) and 86.0 in r²SCAN-D4. As free-energy barriers, in ωB97M-V, 8 differences between them of over 0.2 eV (0.68 on average) were 29% off, and 100% had the right sign. So ωB97M-V missed our pass mark (tenfold, with differences under 50% off and 85% right in sign). No transition metal's rate was checked, nor the slowing at low pressure. These rates aren't in the simulation.", "Rh(acac)(CO)2": {"no_result": "It isn't given here."}, "O3": {"fastest_at_400_°C": "O3 → O2 + O", "log10 of a ceiling on the calculated channels' forward rate per second at 200, 300 and 400 °C": {"ωB97M-V": [0.5, 1.8, 2.7], "PBE0-D3(BJ)": [0.5, 1.8, 2.7], "r²SCAN-D4": [-1.4, 0.2, 1.4], "ωB97M(2)": [0.3, 1.6, 2.5], "CCSD(T)": [-1.6, 0.1, 1.3]}}}}, "simulated_growth": {"about": "Simulated every 25 °C. Growth is the metal's atoms a nm² in the last cycle, and counts from 0.15. It's unlimited, as in chemical vapour deposition, if it's over 30 or if a dose of the precursor by itself still deposits over a quarter as much after 200 to 1,900 s of it, on the shared steps, which lack any traps or routes that this cycle's add. That deposit may then still be changing, by tenfold or more. What one reactant deposits otherwise is named at about that share, and etching is a net loss of the metal. Such rates assume an endless supply of gas. Self-limited growth needn't be saturated, since the cycle may clear the residues that stop a reactant by itself. A window is where growth is self-limited, the metal's share of the deposit is within 9 at.% of the film's, the precursor doesn't go on depositing with its residues, and no foreign solid is named. One is named only if it's favoured at the end of every dose (in unlimited growth, of the precursor's), among the elements and the incomplete set of compounds, nearly all binary, that were calculated. The face also has to hold over one atom a nm² of each of its foreign elements, even if only in whole ligands, so a solid may be favoured within a window too. Of several, the one that gains most for each of its atoms is named, though another may be more stable. All four functionals put every checked deposition from a halide, a carbonyl or RuO4 too far uphill, by about half of its enthalpy's mean size, so a lack of growth, or etching, may be false even where they agree.", "doubt": "The precursor's carbon has no sink in the model's main runs, so any that stays shuts the face, and limits the growth by assumption. A lack of deposition by the precursor alone, or a window's upper end, is therefore no sign that it's stable. In the other limit, if its carbon can also become graphite with no barrier, which may be too easy, the precursor alone first goes on depositing at 150 °C in rev-vdW-DF2. Only bare C atoms and chains become graphite, so any other fragments can jam the face, and delay that by over 100 K. Whether rev-vdW-DF2 has a window rests on which adsorbates are assumed to crowd each other.", "rev-vdW-DF2": {"°C": [100, 150, 200, 250, 300, 350, 400], "Rh in a cycle": [2.6, 4.0, 4.6, 4.5, 6.7, 17, 52], "Rh from the precursor alone, with no sink for its carbon": [0.0079, 0, 0.009, 0.26, 1.7, 11, 47], "Rh from the precursor alone, if its residues can form solids, and its carbon graphite, with no barrier": [0.013, 1.1, 26, 460, 4900, 30000, 100000], "C left in broken ligands by its first dose": [5.2, 6.8, 14, 12, 11, 11, 11], "at_75_°C_where_the_cycles_give_no_growth": {"left_on_each_nm2": {"O*": 16, "RhO(acac)*": 2.0}, "most_limiting_step": "Rh(CH3C(O)CHC(CH2)O)(CO)2* → Rh(CO)2* + CH3C(O)CHC(CH2)O*, in the dose and purge of Rh(acac)(CO)2. Its barrier on the bare face is 1.00 eV. Made ten times faster both ways, it raises the growth a few cycles later from 0.00062 to 0.002, the most of 23 tried that pile up no residue. Over the last 20 of 200 more cycles the mean growth is 0.001 with that haste, and 0.00028 without."}}, "r²SCAN+rVV10": {"outcomes": {"50 to 100 °C": "no growth of Rh, with solid RhO2 favoured", "125 °C": "self-limited growth, with solid Rh2O3 favoured", "150 to 325 °C": "self-limited growth", "350 to 650 °C": "unlimited growth, with solid C favoured"}, "°C": [100, 150, 200, 250, 300, 350, 400], "Rh in a cycle": [0, 3.2, 4.3, 4.8, 4.8, 7.6, 20], "Rh from the precursor alone, with no sink for its carbon": [0, 0.029, 0, 0.042, 0.4, 2.4, 14], "Rh from the precursor alone, if its residues can form solids, and its carbon graphite, with no barrier": [0.0082, 0.077, 3.3, 69, 860, 7000, 40000], "earlier_cycles_that_did_grow_where_the_last_doesn't,_if_ten_or_more": {"100 °C": 12}, "C left in broken ligands by its first dose": [8.6, 6.2, 9.4, 14, 12, 12, 12], "at_100_°C_where_the_cycles_give_no_growth": {"left_on_each_nm2": {"O*": 16, "RhO(acac)*": 2.0}, "most_limiting_step": "Rh(CH3C(O)CHC(CH2)O)(CO)2* → Rh(CO)2* + CH3C(O)CHC(CH2)O*, in the dose and purge of Rh(acac)(CO)2. Its barrier on the bare face is 1.09 eV. Made ten times faster both ways, it raises the growth a few cycles later from 0.00063 to 0.0021, the most of 23 tried that pile up no residue. Over the last 20 of 200 more cycles the mean growth is 0.0011 with that haste, and 0.00032 without."}}, "optB88-vdW": {"outcomes": {"50 to 100 °C": "no growth of Rh, with solid RhO2 favoured", "125 to 225 °C": "self-limited growth", "250 to 650 °C": "unlimited growth, with solid C favoured"}, "°C": [100, 150, 200, 250, 300, 350, 400], "Rh in a cycle": [0, 4.4, 5.4, 6.8, 26, 150, 510], "Rh from the precursor alone, with no sink for its carbon": [0.021, 0, 0.16, 2.5, 22, 140, 510], "Rh from the precursor alone, if its residues can form solids, and its carbon graphite, with no barrier": [0.02, 2.9, 15, 160, 2500, 26000, 120000], "C left in broken ligands by its first dose": [9.2, 9.7, 15, 12, 11, 10, 10], "at_100_°C_where_the_cycles_give_no_growth": {"left_on_each_nm2": {"O*": 16, "RhO(acac)*": 2.0}, "most_limiting_step": "Rh(CH3C(O)CHC(CH2)O)(CO)2* → Rh(CO)2* + CH3C(O)CHC(CH2)O*, in the dose and purge of Rh(acac)(CO)2. Its barrier on the bare face is 1.01 eV. Made ten times faster both ways, it raises the growth a few cycles later from 0.00062 to 0.0012, the most of 25 tried that pile up no residue. Over the last 20 of 200 more cycles the mean growth is 0.00094 with that haste, and 0.00029 without."}}, "RPBE": {"outcomes": {"50 to 175 °C": "no growth of Rh, with solid RhO2 favoured", "200 to 550 °C": "self-limited growth", "575 to 650 °C": "etching"}, "°C": [100, 150, 200, 250, 300, 350, 400], "Rh in a cycle": [0, 0, 1.7, 1.4, 1.6, 1.7, 2.1], "Rh from the precursor alone, with no sink for its carbon": [0.0064, 0, 0, 0, 0, 0, 0], "Rh from the precursor alone, if its residues can form solids, and its carbon graphite, with no barrier": [0.021, 0.55, 3.9, 23, 150, 210, 120], "C left in broken ligands by its first dose": [1.8, 1.8, 2.5, 3.0, 2.8, 2.6, 2.5], "at_175_°C_where_the_cycles_give_no_growth": {"left_on_each_nm2": {"O*": 14, "RhO(acac)*": 2.0}, "most_limiting_step": "Rh(acac)(CO)2* → Rh(CH3C(O)CHC(CH2)O)(CO)2* + H*, in the dose and purge of Rh(acac)(CO)2. Its barrier on the bare face is 0.42 eV. Made ten times faster both ways, it raises the growth a few cycles later from 2.7e-05 to 0.00024, the most of 23 tried that pile up no residue. Over the last 20 of 200 more cycles the mean growth is 0.0002 with that haste, and 2.5e-05 without."}}, "rev-vdW-DF2, if every adsorbate crowds every other": {"50 to 275 °C": "no growth of Rh, with solid RhO2 favoured", "300 to 650 °C": "unlimited growth, with solid C favoured"}}, "one_simulated_cycle": {"about": "Cycle 3 of rev-vdW-DF2's simulation at 200 °C, on each nm². Only the largest amounts are given.", "doses": [{"dose": "Rh(acac)(CO)2", "gases_given_off_less_taken_up": {"CO2(g)": 12, "H2(g)": 7.3, "CO(g)": 5.7, "Rh(acac)(CO)2(g)": -4.6, "H2O(g)": 0.9, "CH2CO(g)": 0.089, "C2H2(g)": 0.011}, "left_after_its_purge": {"CH3C*": 4.0, "O*": 2.8, "CHC*": 1.7, "CH*": 1.4, "CCO*": 0.34, "CH2C*": 0.063}}, {"dose": "O3", "gases_given_off_less_taken_up": {"O2(g)": 26000000, "O3(g)": -17000000, "CO2(g)": 14, "H2O(g)": 6.8, "H2(g)": 0.94}, "left_after_its_purge": {"O*": 16}}]}, "simulated_window_up_to_400_°C": {"rev-vdW-DF2": "100 to 275 °C", "r²SCAN+rVV10": "150 to 325 °C", "optB88-vdW": "125 to 225 °C", "RPBE": "200 to 400 °C", "agreement": "All have one, and share 200 to 225 °C.", "rev-vdW-DF2, if every adsorbate crowds every other": "none", "rev-vdW-DF2, if the steps whose tops weren't found have no barrier": "100 to 275 °C", "what the precursor's own deposition leaves of each window if its carbon can also become graphite with no barrier": {"rev-vdW-DF2": "100 to 125 °C", "r²SCAN+rVV10": "150 to 175 °C", "optB88-vdW": "125 °C", "RPBE": "none"}, "caveat": "Within rev-vdW-DF2's window, a long dose of the precursor by itself favours solid C. It might go on decomposing on that solid, which the model can't show, so a real window may end far lower.", "solids_within_a_cycle": "At 200 °C rev-vdW-DF2 favours solid C after Rh(acac)(CO)2, by 1.11 eV an atom; and RhO2 after O3, by 1.31 eV an atom. The model keeps such atoms on top, for another dose to remove, so a real film may be less pure, or that solid.", "self-limited growth, without the window's other conditions": {"rev-vdW-DF2": "100 to 275 °C", "r²SCAN+rVV10": "125 to 325 °C", "optB88-vdW": "125 to 225 °C", "RPBE": "200 to 400 °C"}}}